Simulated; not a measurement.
{"property": "adsorption energy", "adsorbate": "SiH3(NSi2H6)", "adsorbate_name": "trisilylamine", "adsorbate_formula": "H9NSi3", "surface": "bare CoSi₂(111), ending in a Si–Co–Si trilayer", "series": ["Adsorption of the monoaminosilanes on bare CoSi₂(111), ending in a Si–Co–Si trilayer, changing the amino group", "Adsorption of SiH3(NSi2H6) on bare silicides and aluminides, changing the compound"], "definition": "The energy of the slab with one adsorbate, less those of the relaxed clean slab and the free adsorbate, so that a negative one means binding. It has no zero-point, thermal or spin–orbit term.", "method": "Plane-wave PAW DFT, with a dipole correction and Gaussian smearing of 0.2 eV, extrapolated to none. r²SCAN+rVV10 relaxed the slabs at a cutoff of 570 eV with a shifted 3×3 mesh. rev-vdW-DF2 and vdW-DF2 each relaxed the lowest structure and its references again, with no search of its own (so a looser form may be lower in it) and with the slab scaled to its own lattice, at 510 eV (570 for vdW-DF2). The free adsorbate is in a box, at Γ with 0.01 eV of smearing, relaxed from a conformer that the learned potential OrbMol chose. The DFT code's cutoffs are the middle of a smooth edge, and its single points have its search for lower electronic states. The slab's runs have no spin.", "slab": "The slab was cut from the bulk crystal, with 3 Si–Co–Si trilayers. The lowest is held at the bulk's places. Its cell has 54 Si and 27 Co, and one adsorbate on one side, which is 0.91 per nm².", "search": "The learned potential PET-MAD with D3 and another learned potential proposed poses from 240 starts and 48 further moves. DFT took a few steps in 13 trials, and went on to relax 6. The search was for the whole molecule, and didn't look for its reactions, whose products may lie much lower. Starts were put in contact, so a barrier may lie between the gas and a structure here.", "known_errors": "This sort of face wasn't checked against measurements. On others r²SCAN+rVV10 mostly bound small adsorbates too strongly, with mean errors of 23% for atoms, radicals and CO on bare metals, 31% for other molecules there and 41% on bare conducting compounds. Against the RPA on its own structures, on Cu, Ru, Mo and TiN, r²SCAN+rVV10 bound molecules more strongly by 0.42 eV on average (44%, in 38 cases), and atoms and radicals by 0.45 eV (12%, in 17). rev-vdW-DF2 did so by 21% and 13%. In 70 random cases, two searches that were at least as thorough as this one differed by over 0.05 eV in five (by up to 1.2 eV, or about 50%), and in a sixth only one of them found a minimum with the molecule whole. So a lower structure is missed in a few per cent or more. In 25 cases, 1.3 to 2 times the area moved the energy by 0.02 eV on average (1%), and 0.19 at most. On ten metallic faces two more held layers moved CO's and O's energies by 0.06 eV on average (2%), and by 0.13 at most.", "adsorption_energy_eV": {"r²SCAN+rVV10": -0.6, "rev-vdW-DF2": -0.54, "vdW-DF2": -0.48}, "agreement": "The 3 functionals agree on the sign. They span 0.12 eV, or 20% of r²SCAN+rVV10's value.", "lower_product_from_another_start": {"about": "So in r²SCAN+rVV10 the whole adsorbate is at best metastable. The barrier to this wasn't calculated and may be high, and other products may lie lower.", "binding": "It is split into H7NSi3 (bonded to the surface's Co and Si), H (bonded to the surface's Co) and H (bonded to the surface's Co and Si). Within the adsorbate 2 Si–H bonds opened.", "energy_from_the_same_zero_eV": {"r²SCAN+rVV10": -3.82, "rev-vdW-DF2": -3.11, "vdW-DF2": -0.85}}, "log10_of_the_desorption_rate_per_s": {"about": "Only an estimate, which takes the binding energy for the barrier. Its prefactor of 1e16 per second is assumed, and could be off by two or three powers of ten. Each 0.1 eV of error in the energy is about another, and r²SCAN+rVV10 mostly binds too strongly, so the true rate is probably higher, and may lie outside the range. A reaction may come first.", "150 °C": {"r²SCAN+rVV10": 9, "range_over_the_functionals": [9, 10]}, "300 °C": {"r²SCAN+rVV10": 11, "range_over_the_functionals": [11, 12]}}, "in_r²SCAN+rVV10": {"geometry": {"about": "A bond here is a distance within 0.4 Å of the sum of two covalent radii, or 0.3 Å with H.", "binding": "Its N is bonded to 1 Si of the surface.", "bonds_to_the_surface": {"adsorbate N (which had bonds to 3 Si) to surface Si": {"ang": [2.04], "bond_index_ICOBI": [0.49]}}, "height_of_its_lowest_N_over_the_outermost_Si_ang": 2.2, "its_most_changed_bonds_free_and_adsorbed_ang": {"Si–N": [[1.733, 1.817], [1.733, 1.816], [1.733, 1.816]], "Si–H": [[1.484, 1.472], [1.484, 1.473], [1.484, 1.473], [1.485, 1.476]]}, "angles_free_and_adsorbed_deg": {"at its bonded N": [[120.0, 120.0, 120.0], [106.9, 106.9, 106.9]]}, "largest_move_in_the_slab_but_for_H_ang": {"Si": 0.15}, "shortest_distance_to_its_periodic_images_ang": 6.62}, "parts_of_the_energy_eV": {"straining_the_slab": 0.09, "straining_the_adsorbate": 0.58, "joining_the_two_in_those_shapes": -1.27}, "rVV10's_term_within_the_whole_eV": -0.53, "bader_charges_e": {"net_on_the_adsorbate's_atoms": -0.11, "at_its_closest_bonds_before_and_after": {"adsorbate N (which had bonds to 3 Si)": [-2.41, -2.42], "surface Si": [0.41, 0.78]}}, "dipole_of_the_free_adsorbate_debye": 0.01, "work_function_clean_and_covered_eV": [5.33, 4.3], "other_relaxed_structures": [{"binding": "No atom of it is within bonding distance of the surface, and it has no ordinary hydrogen bond.", "energy_from_the_same_zero_eV": -0.54}, {"binding": "No atom of it is within bonding distance of the surface, and it has no ordinary hydrogen bond.", "energy_from_the_same_zero_eV": -0.5}], "structure": {"about": "In Å, from the slab's nearest atom, with z along the outward normal.", "cell_ang": [[11.259, 0.0, 0.0], [-5.629, 9.75, 0.0], [0.0, 0.0, 29.0]], "adsorbate": ["Si -1.66 -0.27 2.72", "H -2.37 1.03 2.72", "H -1.42 -0.71 4.11", "H -2.32 -1.34 1.95", "Si 1.07 -1.31 2.72", "N 0.00 0.00 2.04", "Si 0.60 1.57 2.71", "H 0.30 -2.57 2.72", "H 2.32 -1.34 1.95", "H 1.34 -0.88 4.11", "H 0.10 1.60 4.11", "H 2.08 1.54 2.72", "H 0.00 2.68 1.95"], "nearest_atoms_of_the_slab": ["Si 0.00 0.00 0.00", "Si 3.75 0.00 -0.18", "Si -1.88 3.25 -0.18", "Si -1.87 -3.25 -0.18", "Si 1.89 3.25 -0.21", "Si 1.88 -3.26 -0.20", "Si -3.76 0.00 -0.20", "Co 0.00 4.33 -0.85", "Co 3.76 -2.17 -0.85", "Co -3.75 -2.17 -0.85", "Si 1.88 -1.08 -1.58", "Si 0.00 2.16 -1.58", "Co -1.86 1.07 -0.82", "Co 1.86 1.07 -0.82", "Co 0.00 -2.15 -0.82", "Si -1.87 -1.09 -1.58"]}}, "as_the_other_functionals_relaxed_it": {"rev-vdW-DF2": {"lattice_longer_by_percent": 0.8, "bond_from_its_N_to_Si_ang": 2.09}, "vdW-DF2": {"lattice_longer_by_percent": 3.1, "binding": "No atom of it is within bonding distance of the surface, and it has no ordinary hydrogen bond.", "distance_from_its_N_to_Si_ang": 3.73}}, "orbital_levels_from_the_vacuum_eV": {"about": "An empty level within 1.2 eV of the vacuum is left out.", "r²SCAN+rVV10": {"free_adsorbate": {"highest_filled": -6.68}}}, "runs_below": "They are those on the slab with its adsorbate, and any that ran out of memory. The references' had like inputs, and are left out with their warnings. The first steps were stopped after six on purpose, which the DFT code can call a failure.", "run_times": ["relaxations with a learned potential, and not DFT (94 atoms): 26 s on one shared H100.", "search for poses with the learned potential PET-MAD-S 1.6.0 and D3 (94 atoms): 1,324 s on 16 vCPUs (AMD EPYC).", "r²SCAN+rVV10 first steps from several poses in the DFT code, 4 runs (94 atoms): 756 to 1,560 s each on 8 vCPUs (AMD EPYC, Intel Xeon).", "r²SCAN+rVV10 relaxation, 3 runs (94 atoms): 103 to 1,674 s each on 8 vCPUs (AMD EPYC, Intel Xeon).", "r²SCAN+rVV10 single point, 4 runs (94 atoms): 300 to 613 s each on 8 vCPUs (AMD EPYC, Intel Xeon).", "rev-vdW-DF2 relaxation, 2 runs (94 atoms): 191 to 396 s each on 8 vCPUs (AMD EPYC, Intel Xeon).", "rev-vdW-DF2 single point, 2 runs (94 atoms): 56 to 66 s each on 8 vCPUs (AMD EPYC).", "vdW-DF2 relaxation, 2 runs (94 atoms): 277 to 475 s each on 8 vCPUs (AMD EPYC).", "vdW-DF2 single point, 2 runs (94 atoms): 110 to 171 s each on 8 vCPUs (AMD EPYC, Intel Xeon)."]}